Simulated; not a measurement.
{"formula": "YSc3(BO3)4", "space_group": "R32", "property": "surface energy and band edges", "of": {"face": "(0 1 -1 2)", "terminations": ["half a plane of O, with YBO (out of YScB2O2) at 0.58 Å, half a plane of O at 1.16 Å and O at 1.77 Å beneath it as cut", "half a plane of O, with ScBO (out of YScB2O2) at 0.50 Å, half a plane of O at 1.00 Å and O at 1.70 Å beneath it as cut"]}, "method": {"name": "r²SCAN on a slab, with HSE06 for the band edges that are marked so", "program": "dft", "known_error": "In our tests on ten faces, ionisation energies were on average 0.4 eV off in HSE06 and 0.8 in r²SCAN, and up to 1.1 and 1.7 too low (MgO), and seven faces' affinities 0.3 and 0.4 eV off on average, and up to 0.9 and 1.2; the surface energy is untested."}, "notes": ["The band edges are the crystal's own, and leave out the face's states in the gap, which either side may hold.", "The cut isn't flat, but goes round some atoms.", "The cut breaks 9.9 Sc–O (2.08 to 2.11 Å) and 3.3 Y–O (2.37 Å) bonds per nm², for the two new faces together.", "The slab's two sides differ, so its energy and stress are their means, and any pair of numbers is in the order of the terminations.", "The slab is bare and stoichiometric. A learned potential (PET-OMat) chose its cut and starting positions, from which r²SCAN relaxed it, with its middle held. A reconstruction may have been missed.", "The remaining notes are on the crystal's structure and ground state.", "The gap in r²SCAN is typically 20 to 30% too narrow, by our tests."], "structure": {"cell": {"a": 9.745, "c": 7.873}, "sites": [["Y", "3a", 0, 0, 0], ["Sc", "9d", 0.5451, 0, 0], ["B", "3b", 0, 0, 0.5], ["B", "9e", 0.4544, 0, 0.5], ["O", "9e", 0.5948, 0, 0.5], ["O", "9e", 0.8593, 0, 0.5], ["O", "18f", 0.0166, 0.2054, 0.1755]], "relaxed_in": "r²SCAN", "starting_structure": "a calculated one from the Alexandria database", "slab": {"atoms": 100, "thickness_A": 17.8, "surface_cell": {"a": 6.21, "b": 9.74, "gamma": 90.0}}}, "values": {"mean_surface_energy_J_per_m2": 1.1, "ionisation_energy_eV": [7.01, 6.95], "electron_affinity_eV": [1.88, 1.82], "ionisation_energy_hse06_eV": [7.88, 7.78], "electron_affinity_hse06_eV": [1.31, 1.21], "filled_surface_states_above_valence_top_eV": 0.64, "empty_surface_states_below_conduction_bottom_eV": 0.41, "mean_tensile_surface_stress_averaged_over_directions_N_per_m": 0.7, "outer_atoms_move_out_from_slab_middle_A": [{"O": -0.13}, {"O": 0.01}]}, "ground_state": {"method": "r²SCAN", "program": "dft", "energy_above_hull_meV_per_atom": 18, "magnetic_order": "none"}, "run_times": {"this_property": ["The learned potential PET-OMat, first guess at the structure, which DFT may not use (20 atoms): 9 s on 4 vCPUs (AMD EPYC).", "The learned potential PET-OMat, screening and relaxations of candidate slabs, 4 runs: from 3.3 min (at most 128 atoms, 1 face) to 11 min (at most 128 atoms, 12 faces) on 16 vCPUs, summing to 26 min.", "r²SCAN single point, 15 runs (cell with vacuum): from 11 s (60 atoms, 4 k-points) to 2.6 min (160 atoms, 8 k-points) on 16 vCPUs, summing to 13 min.", "r²SCAN single point, 4 runs: from 14 s (20 atoms, 80 k-points) to 19 s (20 atoms, 88 k-points) on 4 vCPUs (AMD EPYC), summing to 67 s.", "r²SCAN relaxation in a fixed cell, 8 runs (cell with vacuum): from 25 s (40 atoms, 9 k-points, 7 steps) to 2.3 min (160 atoms, 6 k-points, 7 steps) on 16 vCPUs, summing to 9.1 min.", "r²SCAN single point with band energies, 4 runs (cell with vacuum): from 41 s (60 atoms, 16 k-points, bands at 20 k-points) to 3.5 min (160 atoms, 8 k-points, bands at 17 k-points) on 16 vCPUs (AMD EPYC), summing to 8.4 min.", "r²SCAN single point with band energies, 2 runs (20 atoms, bands at 1 k-point): 6 s (3×3×3 k-mesh) and 8 s (54 k-points) on 4 vCPUs.", "HSE06 single point with band energies (20 atoms, 3×3×3 k-mesh, bands at 3 k-points): 14 s on 16 vCPUs (AMD EPYC).", "HSE06 single point, 4 runs (cell with vacuum): from 42 s (60 atoms, 4 k-points) to 81 s (100 atoms, 2 k-points) on 16 vCPUs, summing to 4.3 min.", "Together these used 16 vCPU-hours.", "These runs were for 4 cuts of its faces together."]}}